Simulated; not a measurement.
{"formula": "CsCeCdSe3", "space_group": "Cmcm", "property": "relaxed structure and ground state", "method": {"name": "HSEsol", "program": "dft", "in_general": "The crystal is relaxed with density functional theory in a plane-wave PAW code, using HSEsol, a hybrid of PBEsol with a quarter of exact exchange at short range, with spin. DFT starts from a learned potential's guess (PET-MAD or PET-OMat) where that lies near the starting structure, and from the starting structure too where the guess goes far. A few collinear magnetic orders are tried wherever a moment survives, and the relaxation keeps the starting symmetry unless such an order lowers it. All this is at 0 K, for perfectly ordered crystals, without zero-point energy, spin–orbit coupling, a Hubbard U or long-range dispersion forces. Here r²SCAN relaxes each crystal first and searches its magnetic orders. HSEsol then relaxes it again on a coarser k-mesh, and its energy is corrected to the usual mesh by the change that r²SCAN shows between the two. In HSE06, where we tested it, that leaves an error of about 2 meV per atom in an insulator, and up to 20 in a metal. Where both functionals give a crystal no moments and a gap of over 0.15 eV, and r²SCAN shows that the coarser mesh displaces its structure, that is corrected in the same way.", "caveats": ["Elemental Ce has several states of the f electrons in HSEsol, and we haven't checked that the lowest is found. So a formation energy is less sure than usual.", "HSEsol keeps HSE06's screening length, which HSE06's authors chose partly by its agreement with 13 solids' measured band gaps, and this crystal may have been among them."]}, "notes": ["Ce's 4f electrons are in the valence. Functionals often place such levels poorly, and we haven't tested HSEsol on them.", "Elemental Ce has several states of the f electrons in HSEsol, and we haven't checked that the lowest is found. So a formation energy is less sure than usual."], "caution": "Some of these results are doubtful; see the notes after them.", "structure": {"cell": {"a": 4.374, "b": 15.797, "c": 11.373}, "sites": [["Cs", "4c", 0, 0.2563, 0.25], ["Ce", "4a", 0, 0, 0], ["Cd", "4c", 0, 0.5372, 0.25], ["Se", "4c", 0, 0.9383, 0.25], ["Se", "8f", 0, 0.3786, 0.5551]], "relaxed_in": "HSEsol", "starting_structure": "a measured one from the Crystallography Open Database", "before_relaxation": {"space_group": "Cmcm", "cell": {"a": 4.388, "b": 15.758, "c": 11.424}, "sites": [["Cs", "4c", 0, 0.2578, 0.25], ["Ce", "4a", 0, 0, 0], ["Cd", "4c", 0, 0.5401, 0.25], ["Se", "4c", 0, 0.9396, 0.25], ["Se", "8f", 0, 0.3764, 0.5535]]}}, "values": {"volume_Å3_per_atom": 32.75, "density_g_per_cm3": 5.26, "formation_energy_eV_per_atom": -1.606, "band_gap_eV": 3.05, "magnetic_order": "antiferromagnetic", "net_spin_moment_μB_per_formula_unit": 0.0, "largest_atomic_spin_moment_μB": 0.99}, "measured": ["Measured at 153 K: a = 4.388 Å, b = 15.758 Å and c = 11.424 Å (Mitchell et al., Inorganic Chemistry, 2003; COD 4313789). The relaxed volume is 0.5% smaller. In the measured cell, the relaxed fractional coordinates put every atom within 0.05 Å of its measured place."], "notes_on_the_results": {"notes": ["Relaxed CsCeCdSe₃: space group Cmcm, 12 atoms in the primitive cell, 32.75 Å³ per atom, 5.26 g/cm³", "Neighbours: Cs has 8 Se (2 at 3.61, 4 at 3.77 and 2 at 3.97 Å). Ce has 6 Se (4 at 2.98 and 2 at 3.01 Å) [CeSe₆ octahedron, angles 85 to 95°]. Cd has 4 Se (2 at 2.59 and 2 at 2.69 Å) [CdSe₄ tetrahedron, angles 107 to 118°]. Se1 has 2 Cd at 2.69 Å (109° apart), 2 Ce at 3.01 Å and 2 Cs at 3.61 Å. Se2 has 1 Cd at 2.59 Å, 2 Ce at 2.98 Å and 3 Cs (2 at 3.77 and 1 at 3.97 Å). The shortest Ce–Cd distance is 3.63 Å.", "Formation energy: −1.606 eV per atom, from bcc Cs (space group Im-3m), fcc Ce (space group Fm-3m, ferromagnetic in the lowest state that our search found in HSEsol), hcp Cd (space group P6_3/mmc) and trigonal Se (space group P3_121).", "Magnetism: antiferromagnetic, with no net moment. Spins are opposed in all of the Ce–Ce pairs at 4.37 Å and in all at 5.69 Å. The spins form alternating (112) layers, 3.4 Å apart. The pairs that Se bridges at over 140° are Ce–Se–Ce at 5.69 Å (142°), all opposed. The moments within atomic spheres, whose radii are about 0.4 of each atom's shortest bond and so grow with it, are Ce ±0.99 μB. r²SCAN searched the magnetic orders from ten collinear starts, and its best with opposed spins was then relaxed in HSEsol, as were parallel spins. In HSEsol it lies 0.4 meV per Ce below them, which is too little to rank them. In r²SCAN itself, the best order with opposed spins lies 1.1 meV per Ce below parallel spins.", "r²SCAN had relaxed the crystal to 34.06 Å³ per atom.", "Band gap (HSEsol): 3.05 eV on the run's own k-mesh. The search for edges between its points didn't find this state of the orbitals again, so the gap may be smaller."], "on_the_method": {"caveats": ["The search for edges between its points didn't find this state of the orbitals again, so the gap may be smaller."]}}, "run_times": {"this_calculation": ["r²SCAN single point, 7 runs: from 34 s (12 atoms, 16 k-points, spin-polarised) to 2.0 min (12 atoms, 48 k-points, spin-polarised, light settings) on 4 vCPUs, summing to 8.9 min.", "r²SCAN single point, 13 runs (spin-polarised): from 17 s (24 atoms, 24 k-points, light settings) to 2.2 min (24 atoms, 72 k-points) on 16 vCPUs, summing to 11 min.", "r²SCAN relaxation (12 atoms, 81 k-points, spin-polarised, 6 steps): 2.8 min on 16 vCPUs (AMD EPYC).", "HSEsol single point, 2 runs (24 atoms, 8 k-points, spin-polarised): 14 to 16 min each on 32 vCPUs (Intel Xeon).", "HSEsol single point, 2 runs (12 atoms, 16 k-points, spin-polarised): 2.6 to 5.5 min each on 16 vCPUs (AMD EPYC).", "PBEsol+U single point, 4 runs (spin-polarised): from 17 s to 3.0 min (both of those: 12 atoms, 10 k-points) on 4 vCPUs, summing to 4.9 min.", "PBEsol+U search for the lowest filling of the orbitals, 2 runs (spin-polarised, light settings): 50 s (12 atoms, 10 k-points) and 2.1 min (24 atoms, 4 k-points) on 4 vCPUs (Intel Xeon).", "HSEsol relaxation (24 atoms, 8 k-points, spin-polarised, 6 steps): 78 min on 32 vCPUs (Intel Xeon).", "HSEsol relaxation (12 atoms, 16 k-points, spin-polarised, 6 steps): 23 min on 16 vCPUs (AMD EPYC).", "r²SCAN single point with band energies, 2 runs (24 atoms, 60 k-points, spin-polarised): 1.9 min (bands at 30 k-points) and 2.6 min (bands at 63 k-points) on 16 vCPUs (AMD EPYC).", "HSEsol single point with band energies (24 atoms, 12 k-points, bands at 2 k-points, spin-polarised): 10 min on 32 vCPUs (AMD EPYC).", "Together these used 77 vCPU-hours."]}}